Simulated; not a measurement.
{"formula": "BaRuO3", "space_group": "P6_3/mmc", "property": "electric field gradients and quadrupole couplings", "method": {"name": "r²SCAN", "program": "dft", "known_error": "In our tests on 74 crystals, none a known magnet or with a U, 83 quadrupole couplings lay typically 10% from the measured ones, but small ones can be far off, and in four salts with nearly degenerate d orbitals Fe's Mössbauer splittings were mostly 1.6 to 3 times too large."}, "notes": ["The gradients are for atoms at rest. Vzz is the tensor's principal value of largest size. A coupling is the size of eQVzz/h, for the isotope's tabulated quadrupole moment Q (Stone, IAEA, INDC(NDS)-0833, 2021). A site's number counts its element's sites in the structure's order.", "The gradients are those of the magnetic state, whose order, uneven filling of the orbitals or slight distortion can give a site a gradient or an asymmetry that the structure's symmetry forbids. Where it makes a site's atoms differ, the largest is given. An NQR line leaves out the hyperfine field of that order, which would split it.", "The remaining notes are on the crystal's structure and ground state.", "The measured crystal that matches it was made under high pressure, and may be only metastable at normal pressure.", "Without a U, r²SCAN can turn an insulating oxide or halide with moments into a metal.", "r²SCAN can give a metal moments that are too large, or that the real one lacks, and can choose the wrong order."], "caution": "The crystal's structure or ground state is in some doubt; see the notes after the results.", "values": {"sites": {"Ba1": {"Vzz_1e21_V_per_m2": 1.19, "asymmetry": 0.0, "isotope": "137Ba", "quadrupole_coupling_size_MHz": 6.78, "highest_NQR_line_MHz": 3.39}, "Ba2": {"Vzz_1e21_V_per_m2": 3.11, "asymmetry": 0.0, "isotope": "137Ba", "quadrupole_coupling_size_MHz": 17.8, "highest_NQR_line_MHz": 8.88}, "Ru1": {"Vzz_1e21_V_per_m2": null}, "Ru2": {"Vzz_1e21_V_per_m2": -1.46, "asymmetry": 0.0, "isotope": "101Ru", "quadrupole_coupling_size_MHz": 16.2, "highest_NQR_line_MHz": 4.86}, "O1": {"Vzz_1e21_V_per_m2": -7.72, "asymmetry": 0.19, "Vzz_axis": "at right angles to c", "isotope": "17O", "quadrupole_coupling_size_MHz": 4.78, "highest_NQR_line_MHz": 1.42}, "O2": {"Vzz_1e21_V_per_m2": 9.83, "asymmetry": 0.03, "Vzz_axis": "towards a neighbouring Ru", "isotope": "17O", "quadrupole_coupling_size_MHz": 6.09, "highest_NQR_line_MHz": 1.83}}}, "structure": {"cell": {"a": 5.744, "c": 14.124}, "sites": [["Ba", "2b", 0, 0, 0.25], ["Ba", "4f", "1/3", "2/3", 0.0906], ["Ru", "2a", 0, 0, 0], ["Ru", "4f", "1/3", "2/3", 0.6564], ["O", "6h", 0.5148, 0.0296, 0.25], ["O", "12k", 0.1645, 0.329, 0.5801]], "relaxed_in": "r²SCAN", "starting_structure": "a measured one from the Crystallography Open Database"}, "ground_state": {"method": "r²SCAN", "program": "dft", "energy_above_hull_meV_per_atom": 0, "magnetic_order": "ferromagnetic"}, "notes_on_the_results": {"notes": ["In 10²¹ V/m², Vzz comes out as +0.55 (asymmetry 0.00) at Ru1. That isn't given as a value, since it changes much with the k-points.", "By Löwdin's projections, O1's p orbital along the axis of Vzz holds 1.75 electrons, and the two across it 1.57 each on average; O2's p orbital along the axis of Vzz holds 1.49 electrons, and the two across it 1.72 each on average. These counts move charge from anions to cations, so they compare only between sites with like neighbours, and to about 0.03 electron. In our tests such counts followed large changes of a gradient, but not always those of about 10%.", "At Ba1, Ba2 and Ru2, a coarser mesh of k-points may change the gradient by up to a quarter, or by 0.04 × 10²¹ V/m² where it is small.", "The remaining notes are on the crystal's structure and ground state.", "The Ru ions lie on a symmetry axis and, by a rough count from the net moment, may have their d level partly filled, and no run started from a Jahn–Teller distortion that alternates from ion to ion. So r²SCAN could have missed a gap that needs such a distortion, or an order of the orbitals or charges.", "The ground state leaves out spin–orbit coupling, which is strong on Ru, and can change or remove the moments, and with them the order and any gap."]}, "run_times": {"this_property": ["r²SCAN single point with electric field gradients, 2 runs (30 atoms, spin-polarised): 23 s (147 k-points) and 30 s (324 k-points) on 16 vCPUs (AMD EPYC).", "r²SCAN single point (30 atoms, 324 k-points, spin-polarised): 55 s on 16 vCPUs (AMD EPYC).", "Together these used 29 vCPU-minutes."]}}